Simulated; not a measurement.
{"series": "CH2CH(O)CCH* + O* → CHCCH(CH)O* + OH*, on the clean faces of conductors", "what_changes": "the face", "about": "These values are gathered from the members' own records, and the series may have further members that aren't given here. A pair of members is compared in the methods that have both. The methods disagree on it if two put it in opposite orders, each by more than any stated margin, and it's otherwise too close to tell if one is within that margin. Signs are counted likewise. A percentage is null where the mean size is within the margin. Agreement between methods doesn't show that they're right.", "quantities": [{"quantity": "the reaction's energy, in eV", "methods_and_checks": ["Plane-wave PAW DFT. rev-vdW-DF2 made the structures and vibrations, from starts that learned potentials proposed, and r²SCAN+rVV10, optB88-vdW and RPBE are single points on those structures. optB88-vdW is close kin to rev-vdW-DF2, so their agreement shows little, and RPBE has no dispersion, so it binds large fragments too weakly. A star marks what is adsorbed. Each fragment is alone in its cell on a clean face, where a film that grows is crowded and rough. Energies are electronic, with no zero-point energy unless they say so. Against 9 binding energies of H, O and small molecules on Ru, Rh and Ir, derived from measurements, the mean absolute error was 0.33 eV (29% of the mean size) in rev-vdW-DF2, 0.49 (43%) in r²SCAN+rVV10, 0.33 (29%) in optB88-vdW and 0.29 (25%) in RPBE. In rev-vdW-DF2, all of them were too strong. RPBE's error is mostly that of NH₃ and two alkanes, which it binds too weakly or not at all. In rev-vdW-DF2, 7 differences between them of over 0.2 eV (0.61 on average) were 25% off, and 100% had the right sign. So rev-vdW-DF2 missed our pass mark (0.2 eV and 25%, with differences under 50% off and 85% right in sign). Trends between faces are barely tested. No measured case had a halogen, a precursor or a large ligand, or was on Mo or a compound."], "members": [{"member": "Ir(100)", "rev-vdW-DF2": -0.24, "r²SCAN+rVV10": -0.27, "optB88-vdW": -0.15, "RPBE": -0.19}, {"member": "Rh(100)", "rev-vdW-DF2": -0.05, "r²SCAN+rVV10": -0.05, "optB88-vdW": -0.01, "RPBE": -0.09}], "agreement": {"margin": 0.05, "all methods but RPBE": {"on_each_member's_sign": {"agree": 1, "disagree": 0, "too_close_to_tell": 1}, "on_each_pair's_order": {"agree": 1, "disagree": 0}}, "all methods": {"on_each_member's_sign": {"agree": 1, "disagree": 0, "too_close_to_tell": 1}, "on_each_pair's_order": {"agree": 1, "disagree": 0}}, "r²SCAN+rVV10 against rev-vdW-DF2": {"on_each_member's_sign": {"agree": 1, "disagree": 0, "too_close_to_tell": 1}, "on_each_pair's_order": {"agree": 1, "disagree": 0}, "mean_difference": -0.015, "mean_absolute_difference_as_percent_of_the_mean_size": 10.3, "mean_absolute_difference_in_changes_between_members_as_percent_of_their_mean_size": 15.8}, "optB88-vdW against rev-vdW-DF2": {"on_each_member's_sign": {"agree": 1, "disagree": 0, "too_close_to_tell": 1}, "on_each_pair's_order": {"agree": 1, "disagree": 0}, "mean_difference": 0.065, "mean_absolute_difference_as_percent_of_the_mean_size": 44.8, "mean_absolute_difference_in_changes_between_members_as_percent_of_their_mean_size": 26.3}, "RPBE against rev-vdW-DF2": {"on_each_member's_sign": {"agree": 1, "disagree": 0, "too_close_to_tell": 1}, "on_each_pair's_order": {"agree": 1, "disagree": 0}, "mean_difference": 0.005, "mean_absolute_difference_as_percent_of_the_mean_size": 31.0, "mean_absolute_difference_in_changes_between_members_as_percent_of_their_mean_size": 47.4}}}, {"quantity": "the barrier, as the rise from the reactants to the highest of them, the top and the products, in eV", "methods_and_checks": ["Plane-wave PAW DFT. rev-vdW-DF2 made the structures and vibrations, from starts that learned potentials proposed, and r²SCAN+rVV10, optB88-vdW and RPBE are single points on those structures. optB88-vdW is close kin to rev-vdW-DF2, so their agreement shows little, and RPBE has no dispersion, so it binds large fragments too weakly. A star marks what is adsorbed. Each fragment is alone in its cell on a clean face, where a film that grows is crowded and rough. Energies are electronic, with no zero-point energy unless they say so. Against 15 barriers of small molecules on Ru, Rh, Ir and NiAl, derived from measurements (three are those of functionals that match molecular beams, one of them RPBE), the mean absolute error was 0.41 eV (46% of the mean size) in rev-vdW-DF2, 0.50 (55%) in r²SCAN+rVV10, 0.35 (39%) in optB88-vdW and 0.16 (18%) in RPBE. On average rev-vdW-DF2 put the 7 from the gas 0.56 eV (77%) too low, the 5 splittings on the surface 0.29 eV (31%) too low and the 3 recombinations 0.28 eV (22%) too high. In rev-vdW-DF2, 29 differences between them of over 0.2 eV (0.87 on average) were 58% off, and 86% had the right sign. So rev-vdW-DF2 missed our pass mark (0.2 eV and 25%, with differences under 50% off and 85% right in sign). RPBE met it. Trends between faces are barely tested. No measured case had a halogen, a precursor or a large ligand, or was on Mo or a silicide."], "members": [{"member": "Ir(100)", "rev-vdW-DF2": 1.01, "r²SCAN+rVV10": 1.1, "optB88-vdW": 1.14, "RPBE": 1.15}, {"member": "Rh(100)", "rev-vdW-DF2": 1.06, "r²SCAN+rVV10": 1.15, "optB88-vdW": 1.14, "RPBE": 1.12}], "agreement": {"margin": 0.05, "all methods but RPBE": {"on_each_member's_sign": {"agree": 2, "disagree": 0}, "on_each_pair's_order": {"agree": 0, "disagree": 0, "too_close_to_tell": 1}}, "all methods": {"on_each_member's_sign": {"agree": 2, "disagree": 0}, "on_each_pair's_order": {"agree": 0, "disagree": 0, "too_close_to_tell": 1}}, "r²SCAN+rVV10 against rev-vdW-DF2": {"on_each_member's_sign": {"agree": 2, "disagree": 0}, "on_each_pair's_order": {"agree": 0, "disagree": 0, "too_close_to_tell": 1}, "mean_difference": 0.09, "mean_absolute_difference_as_percent_of_the_mean_size": 8.7, "mean_absolute_difference_in_changes_between_members_as_percent_of_their_mean_size": 0.0}, "optB88-vdW against rev-vdW-DF2": {"on_each_member's_sign": {"agree": 2, "disagree": 0}, "on_each_pair's_order": {"agree": 0, "disagree": 0, "too_close_to_tell": 1}, "mean_difference": 0.105, "mean_absolute_difference_as_percent_of_the_mean_size": 10.1, "mean_absolute_difference_in_changes_between_members_as_percent_of_their_mean_size": 100.0}, "RPBE against rev-vdW-DF2": {"on_each_member's_sign": {"agree": 2, "disagree": 0}, "on_each_pair's_order": {"agree": 0, "disagree": 0, "too_close_to_tell": 1}, "mean_difference": 0.1, "mean_absolute_difference_as_percent_of_the_mean_size": 9.7, "mean_absolute_difference_in_changes_between_members_as_percent_of_their_mean_size": 160.0}}}]}